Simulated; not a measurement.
{"formula": "RbKCuCl4", "space_group": "P2_1/m", "property": "magnetic ground state among collinear orders", "method": {"name": "r²SCAN+rVV10", "program": "dft", "known_error": "On insulators without a U in our tests, it told rightly whether a magnet has a net moment or is an antiferromagnet in 124 of 135, missed measured ordered moments by 0.4 μB on average, and gave an order to 9 of 22 that really have none. Its competing phases and elements may have used any of our builds. Put on one zero, their energies agreed within 0.13 meV per atom in nine of ten, but about one magnetic run in fifty ended in another state."}, "notes": ["The moments are spins alone, and a site's is that within a sphere whose radius is about 0.4 of its atom's shortest bond.", "A label such as Cl3 counts that element's sites, in the structure's order.", "Without a U, the gap in r²SCAN+rVV10 of a compound with moments on an open d shell can be several times too narrow."], "caution": "Some of these results are doubtful; see the notes after them.", "values": {"magnetic_order": "antiferromagnetic", "kind_of_order_is_decided_in_this_method": true, "net_moment_μB_per_formula_unit": 0.0, "site_moments_μB": {"Cu": [0.56, -0.56], "Cl3": [0.1, -0.1]}, "list_of_orders": [{"order": "the ground state's order (spins opposed in half of the Cu–Cu pairs at 5.68 Å, half at 6.03 Å, half at 6.35 Å and all at 6.67 Å)", "energy_meV_per_magnetic_atom": -13.9}, {"order": "spins opposed in half of the Cu–Cu pairs at 5.68 Å, half at 6.03 Å, half at 6.35 Å and half at 6.67 Å", "energy_meV_per_magnetic_atom": -13.8}, {"order": "parallel spins", "energy_meV_per_magnetic_atom": 0}, {"order": "spins opposed in all of the Cu–Cu pairs at 5.68 Å, none at 6.03 Å, none at 6.35 Å and half at 6.67 Å", "energy_meV_per_magnetic_atom": 0.3}]}, "structure": {"cell": {"a": 6.655, "b": 6.625, "c": 9.245, "beta": 109.97}, "sites": [["Rb", "2e", 0.1795, 0.25, 0.4083], ["K", "2e", 0.2922, 0.25, 0.9636], ["Cu", "2e", 0.6928, 0.25, 0.7853], ["Cl", "2e", 0.8693, 0.25, 0.0476], ["Cl", "2e", 0.9223, 0.25, 0.6533], ["Cl", "4f", 0.5342, 0.0031, 0.273]], "relaxed_in": "r²SCAN+rVV10", "starting_structure": "a calculated one from the Alexandria database"}, "ground_state": {"method": "r²SCAN+rVV10", "program": "dft", "energy_above_hull_meV_per_atom": 50}, "notes_on_the_results": {"notes": ["By their coarse meshes of k-points, the list's energies can be several meV off.", "Spins are opposed in half of the Cu–Cu pairs at 5.69 Å and in half at 6.01 Å. The spins form alternating (110) layers, 4.5 Å apart.", "This is the lowest state found from 11 collinear starts. The list's distances and energies, per Cu, are from rougher runs with fewer k-points, on the structure relaxed from parallel spins. With the two compared states relaxed and with the full k-points, this state lies 15.3 meV per Cu below parallel spins. The list leaves out further states, from +0.7 up."]}}